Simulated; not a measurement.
{"formula": "Ca2Ta2O7", "space_group": "C2", "property": "formation and cohesive energy", "units": {"formation energy": "eV per atom", "cohesive energy": "eV per atom"}, "notes": ["These energies are for 0 K, without zero-point motion, and without spin–orbit coupling unless their method names it.", "The starting structure is a measured one from the Crystallography Open Database, with 154 atoms in the primitive cell.", "A method without structure_from relaxed the crystal itself. Its time sums all of its runs on this crystal, with any search of magnetic orders. A method with structure_from starts from that ground state, whose runs its time leaves out, and so does one with relaxed_again_from, which then relaxes the crystal by its own method. Runs on elements and free atoms, which many crystals share, are mostly left out too. Machines differ, so like runs' times can differ severalfold. K-points are counted before symmetry."], "calculated": {"the local density approximation": [{"method": "LDA", "program": "dft", "notes": ["Its PAW files were made for PBE, and in tests two programs' LDA formation energies typically differed by 0.01 eV per atom, and by 0.02 in oxides."], "values": {"formation energy": -3.381}, "vCPU_hours": 7.2, "longest_run": "LDA single point with band energies (154 atoms, 12 k-points, bands at 20 k-points): 6.5 min on 16 vCPUs (AMD EPYC)"}], "GGAs": [{"method": "BLYP", "program": "dft", "values": {"formation energy": -3.217}, "vCPU_hours": 7.8, "longest_run": "BLYP single point with band energies (154 atoms, 9 k-points, bands at 20 k-points): 6.8 min on 16 vCPUs (Intel Xeon)"}, {"method": "PBE", "program": "dft", "values": {"formation energy": -3.037}, "vCPU_hours": 8.0, "longest_run": "PBE single point with band energies (154 atoms, 9 k-points, bands at 24 k-points): 5.0 min on 16 vCPUs (Intel Xeon)"}, {"method": "PBEsol", "program": "dft", "values": {"formation energy": -3.105}, "vCPU_hours": 8.2, "longest_run": "PBEsol relaxation (154 atoms, 9 k-points, 12 steps): 8.2 min on 16 vCPUs (Intel Xeon)"}, {"method": "revPBE", "program": "dft", "values": {"formation energy": -2.884}, "vCPU_hours": 6.8, "longest_run": "revPBE single point with band energies (154 atoms, 9 k-points, bands at 24 k-points): 4.3 min on 16 vCPUs (AMD EPYC)"}, {"method": "RPBE", "program": "dft", "values": {"formation energy": -2.873}, "vCPU_hours": 10, "longest_run": "RPBE single point with band energies (154 atoms, 9 k-points, bands at 20 k-points): 11 min on 16 vCPUs (Intel Xeon)"}], "GGAs with dispersion forces": [{"method": "PBE+D3", "program": "dft", "values": {"formation energy": -3.093}, "vCPU_hours": 7.4, "longest_run": "PBE+D3 single point (154 atoms, 25 k-points): 6.1 min on 16 vCPUs (Intel Xeon)"}, {"method": "revPBE+D3", "program": "dft", "values": {"formation energy": -3.001}, "vCPU_hours": 5.9, "longest_run": "revPBE+D3 single point with band energies (154 atoms, 9 k-points, bands at 24 k-points): 6.4 min on 16 vCPUs (Intel Xeon)"}], "meta-GGAs": [{"method": "r²SCAN", "program": "dft", "values": {"formation energy": -3.314, "cohesive energy": 6.95}, "vCPU_hours": 7.0, "longest_run": "r²SCAN relaxation (154 atoms, 9 k-points, 9 steps): 4.7 min on 16 vCPUs (Intel Xeon)"}, {"method": "r²SCAN+D3", "program": "dft", "values": {"formation energy": -3.344}, "vCPU_hours": 6.9, "longest_run": "r²SCAN+D3 single point (154 atoms, 25 k-points): 4.5 min on 16 vCPUs (Intel Xeon)"}, {"method": "r²SCAN+D4", "program": "dft", "values": {"formation energy": -3.352}, "vCPU_hours": 6.4, "longest_run": "r²SCAN+D4 single point with band energies (154 atoms, 9 k-points, bands at 24 k-points): 4.5 min on 16 vCPUs (AMD EPYC)"}, {"method": "r²SCAN+rVV10", "program": "dft", "values": {"formation energy": -3.36, "cohesive energy": 7.09}, "vCPU_hours": 9.4, "longest_run": "r²SCAN+rVV10 relaxation (154 atoms, 9 k-points, 10 steps): 7.8 min on 16 vCPUs (Intel Xeon)"}, {"method": "r²SCAN+rVV10, corrected for spin–orbit coupling", "program": "dft", "structure_from": "r²SCAN+rVV10", "spin_orbit_shift_from": {"formation energy": "r²SCAN+rVV10+SOC"}, "values": {"formation energy": -3.357}, "vCPU_hours": 3.5, "longest_run": "r²SCAN+rVV10+SOC single point with band energies (154 atoms, 9 k-points, bands at 9 k-points): 13 min on 16 vCPUs (AMD EPYC)"}, {"method": "r²SCAN, corrected for spin–orbit coupling", "program": "dft", "structure_from": "r²SCAN", "spin_orbit_shift_from": {"formation energy": "r²SCAN+SOC"}, "values": {"formation energy": -3.312}, "vCPU_hours": 3.0, "longest_run": "r²SCAN+SOC single point with band energies (154 atoms, 9 k-points, bands at 9 k-points): 11 min on 16 vCPUs (AMD EPYC)"}], "hybrid functionals": [{"method": "B3LYP", "program": "dft", "values": {"formation energy": -3.353}, "vCPU_hours": 23, "longest_run": "B3LYP single point with band energies (154 atoms, 9 k-points, bands at 3 k-points): 15 min on 32 vCPUs (Intel Xeon)"}, {"method": "HSE06", "program": "dft", "values": {"formation energy": -3.141}, "vCPU_hours": 32, "longest_run": "HSE06 relaxation (154 atoms, 3 k-points, 14 steps): 16 min on 32 vCPUs (Intel Xeon)"}, {"method": "HSE06+D3", "program": "dft", "values": {"formation energy": -3.178}, "vCPU_hours": 28, "longest_run": "HSE06+D3 relaxation (154 atoms, 3 k-points, 8 steps): 17 min on 32 vCPUs (AMD EPYC)"}, {"method": "HSEsol", "program": "dft", "values": {"formation energy": -3.215}, "vCPU_hours": 402, "longest_run": "HSEsol single point with band energies, unfinished (154 atoms, 9 k-points, bands at 3 k-points): 10 h on 32 vCPUs (Intel Xeon)"}, {"method": "PBE0", "program": "dft", "values": {"formation energy": -3.164}, "vCPU_hours": 39, "longest_run": "PBE0 relaxation (154 atoms, 3 k-points, 17 steps): 40 min on 32 vCPUs (AMD EPYC)"}, {"method": "r²SCAN0", "program": "dft", "values": {"formation energy": -3.35}, "vCPU_hours": 26, "longest_run": "r²SCAN0 relaxation (154 atoms, 3 k-points, 13 steps): 15 min on 32 vCPUs (AMD EPYC)"}, {"method": "r²SCANh", "program": "dft", "values": {"formation energy": -3.328}, "vCPU_hours": 19, "longest_run": "r²SCANh single point with band energies (154 atoms, 9 k-points, bands at 3 k-points): 8.9 min on 32 vCPUs (AMD EPYC)"}, {"method": "HSE06, corrected for spin–orbit coupling", "program": "dft", "structure_from": "HSE06", "spin_orbit_shift_from": {"formation energy": "r²SCAN+SOC"}, "values": {"formation energy": -3.139}, "vCPU_hours": 54, "longest_run": "HSE06+SOC single point with band energies (154 atoms, 9 k-points, bands at 1 k-point): 88 min on 32 vCPUs (Intel Xeon)"}]}}